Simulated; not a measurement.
{"material": "amorphous Zr₆₇Ti₂₅Ta₈ oxide", "nominal_atomic_percent": {"O": 67.11, "Ta": 2.63, "Ti": 8.22, "Zr": 22.04}, "how_its_cells_were_made": "The learned potential PET-MAD-S 1.6 cooled 6 melts of about 99 atoms (starting temperature 3500 to 3900 K) at 77 to 87 K/ps, with its pressure corrected to DFT's, to 45% of their starting temperature, and then to 300 K in a few ps. VASP, in r²SCAN+rVV10 without spin, then relaxed each glass's atoms and volume at 0 K. Springs kept the hot anions from pairing. So fast a quench leaves more disorder than a real glass has, and the composition may really crystallise or unmix.", "cell": "Number 6 of 6. One cell's values scatter about the glass's.", "atoms_in_the_cell": {"O": 70, "Ta": 4, "Ti": 8, "Zr": 22}, "structure": {"method": "A learned potential's quench, last relaxed in r²SCAN+rVV10 by our DFT code.", "cubic_cell_side_angstrom": 10.72, "positions_angstrom": {"O": [[7.28, 4.28, 5.11], [7.5, 10.46, 1.04], [2.99, 9.49, 8.22], [3.25, 0.61, 5.76], [1.64, 1.35, 9.32], [6.54, 7.99, 1.95], [1.63, 8.62, 1.95], [7.22, 5.31, 2.64], [7.98, 9.3, 6.61], [2.07, 5.9, 1.47], [4.71, 5.32, 4.09], [9.96, 5.88, 6.0], [2.28, 0.24, 0.84], [4.17, 1.77, 8.0], [0.16, 1.12, 5.12], [6.16, 8.24, 8.7], [8.46, 9.93, 9.34], [2.44, 2.8, 4.41], [4.95, 6.04, 8.09], [3.73, 3.87, 9.51], [4.26, 9.36, 4.15], [2.71, 2.78, 1.5], [7.84, 7.41, 10.3], [0.89, 8.73, 9.61], [5.08, 1.85, 0.28], [1.87, 6.14, 4.76], [5.31, 9.77, 6.65], [1.01, 3.98, 0.14], [6.75, 1.02, 6.36], [4.46, 4.49, 1.6], [9.93, 7.33, 8.11], [0.84, 10.54, 7.18], [6.71, 4.21, 10.2], [6.36, 3.76, 7.5], [8.86, 5.06, 9.3], [1.11, 5.02, 8.16], [9.98, 3.71, 4.5], [9.29, 4.22, 1.36], [3.73, 4.4, 6.64], [5.47, 6.65, 0.07], [7.44, 6.37, 7.1], [7.82, 2.15, 0.91], [0.18, 1.63, 2.38], [1.82, 10.56, 3.52], [3.95, 7.52, 2.52], [9.54, 8.71, 1.43], [7.06, 10.28, 4.02], [0.02, 6.66, 0.17], [6.21, 2.68, 2.78], [4.46, 1.0, 3.01], [8.16, 7.58, 4.46], [10.38, 8.58, 5.91], [9.64, 3.5, 7.33], [5.36, 10.43, 9.43], [8.27, 1.94, 4.56], [9.08, 1.03, 7.11], [3.67, 8.83, 0.02], [7.26, 1.56, 9.08], [2.89, 6.09, 9.92], [4.88, 2.51, 5.14], [1.57, 2.68, 6.88], [9.78, 2.32, 9.84], [2.24, 8.76, 5.66], [2.61, 7.06, 7.49], [0.92, 4.27, 2.93], [10.23, 6.4, 2.9], [4.94, 7.2, 5.81], [5.19, 10.17, 1.36], [10.28, 0.22, 0.35], [9.66, 10.0, 3.63]], "Ta": [[3.37, 2.49, 6.41], [0.21, 5.47, 4.31], [2.94, 4.44, 0.45], [8.75, 7.6, 6.22]], "Ti": [[8.54, 3.64, 10.52], [0.63, 2.49, 3.93], [10.12, 5.26, 7.85], [3.02, 5.41, 8.18], [8.55, 0.72, 10.51], [1.7, 10.5, 5.36], [0.18, 5.32, 1.4], [6.08, 1.13, 1.58]], "Zr": [[5.55, 6.18, 2.12], [7.88, 2.82, 6.47], [5.3, 0.25, 4.94], [5.66, 5.23, 6.04], [8.81, 0.16, 5.26], [9.59, 8.28, 10.15], [6.81, 6.09, 9.17], [2.02, 7.61, 0.23], [0.27, 10.11, 2.14], [0.15, 1.71, 7.83], [1.05, 8.52, 7.49], [8.05, 8.85, 2.86], [3.34, 0.02, 9.68], [5.92, 8.71, 0.06], [4.13, 3.06, 3.18], [6.86, 10.43, 7.97], [7.96, 3.61, 3.21], [5.57, 2.75, 9.23], [3.48, 7.35, 4.46], [4.48, 8.19, 7.56], [3.46, 9.77, 2.31], [1.0, 1.91, 0.44]]}}, "density": {"method": "The volume that VASP's r²SCAN+rVV10 gave after the learned potential's quench.", "known_error": "It was 4% from the measured density (root mean square) in 45 oxide glasses and dense films.", "g_per_cm3": 5.71}, "thermal_conductivity": {"method": "Calculated by the harmonic theory of Allen and Feldman, in r²SCAN+rVV10 without spin, by our plane-wave PAW DFT code. That relaxed the cell's atoms again at its volume, to 0.003 eV/Å, and found its force constants by perturbation theory, at 500 eV and Γ. They were interpolated to 4×4×4 wavevectors, with the long-ranged forces of the Born charges. A mode's diffusivity sums its couplings to the others by the heat flux, and we gave that sum's delta function a Gaussian's standard deviation of 1.1 meV, which is four spacings of the lower half of the modes. The modes have Bose–Einstein statistics, and the structure is frozen at every temperature. Anharmonicity, the long free paths of sound waves, any electrons' heat and a film's interfaces are left out.", "known_error": "It usually reads low, and it failed its check on films. For about 55 bulk oxide glasses at room temperature, it gave a median 0.8 of the measured value, and 0.65 to 1.1 for eight in ten. About a quarter of those were measured as diffusivities, which we multiplied by our own heat capacities. For 19 oxide and nitride films the median was 0.8 too, but that range was 0.5 to 1.6, and it predicted the changes between one laboratory's films no better than assuming none. In–Zn and In–Ga–Zn oxides read 0.45 to 0.75, and no oxide of Hf or Zr could be checked. Other temperatures are nearly unchecked, and the cold values can be much lower still, as Si₃N₄'s was at 100 K.", "at_300_k_w_per_m_k": 1.07, "along_x_y_and_z_at_300_k_w_per_m_k": [1.02, 1.09, 1.09], "by_temperature_w_per_m_k": {"100 K": 0.486, "150 K": 0.71, "200 K": 0.872, "250 K": 0.987, "300 K": 1.07, "400 K": 1.17, "500 K": 1.22, "600 K": 1.26}}, "dielectric_response": {"method": "Perturbation theory in r²SCAN+rVV10 by our DFT code, on a shifted 2×2×2 mesh, with the ions' part from the harmonic modes at Γ. One soft mode can dominate that part in a cell.", "known_error": "These weren't themselves checked against measurements. In 356 oxide cells both constants were a median 2% above those of a method in VASP, whose static constant erred by about 25% against measured oxides. That one was 1.6 to 1.8 times too high for five of nine films with much La or Zr, and only 0.4 to 0.6 of the four highest measured constants, those of Nb₂O₅, SrTa₂O₆, LaLuO₃ and a bismuth borate.", "electronic_dielectric_constant": 5.07, "static_dielectric_constant": 32.3, "mean_born_charges_e": {"O": -2.62, "Ta": 5.95, "Ti": 5.05, "Zr": 5.43}}, "run_times": ["r²SCAN+rVV10 relaxation, perturbation theory with a field and Allen–Feldman sums in our DFT code (104 atoms): 594 s on 16 vCPUs (AMD EPYC)."]}